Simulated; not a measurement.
{"formula": "Ca8RhSn2", "space_group": "C2/m", "property": "orbital make-up of the electronic states", "method": {"name": "r²SCAN, with Löwdin's projections of the states", "program": "our DFT code", "known_error": "In our tests on 61 crystals, our DFT code and VASP agreed within 0.05 eV on a centre and 1 point on a share nine times in ten, but another choice of orbitals often changes a share by 10 to 60% of itself, and typically moves a centre by 0.1 eV, or by 0.3 for an early metal's d and 0.7 for a metal's p."}, "notes": ["Our DFT code projects the states on free atoms' orbitals, made orthogonal by Löwdin's method, and our own script averages over energy, so counts and shares are approximate.", "A shell's centre is the mean energy of the middle 80% of its filled states, over all its element's atoms, and its marks are the means around their 10% and 90% points. Its count includes its share of the bonds, so a formally empty shell has one too.", "Energies are from the Fermi level, and states are counted down to −12 eV, or −17 for Sn 5s and Sn 5p. A shell may have gaps between its marks, so its centre is a mean and needn't be a level. Weight in a distant band can pull a mark far out, and the centre too.", "Densities of states are of both spins, and are converged to about 5%, except beside narrow peaks and in dips. Those at the Fermi level are averaged over about 0.1 eV, so beside a steep edge they take in its tail.", "The rest of the states lies in shells that aren't named, such as most elements' outer s, or in no orbital, as between the atoms. Most metals' empty p shells aren't projected on, so their neighbours' counts and shares take in part of that weight.", "The empty d shell of Ca is projected on for the shares, and not for the counts.", "The d shell of Ca is wide enough to take in part of the neighbours' states, so its weight at the Fermi level can be too high.", "These states are calculated without spin–orbit coupling, which would split Sn 5p."], "structure": {"cell": {"a": 18.733, "b": 5.336, "c": 7.165, "beta": 109.32}, "sites": [["Ca", "4i", 0.0956, 0, 0.4139], ["Ca", "4i", 0.1457, 0, 0.9384], ["Ca", "4i", 0.296, 0, 0.7239], ["Ca", "4i", 0.4802, 0, 0.2059], ["Rh", "2a", 0, 0, 0], ["Sn", "4i", 0.3169, 0, 0.2957]], "relaxed_in": "r²SCAN", "starting_structure": "a calculated one from the Alexandria database"}, "values": {"filled_shells": {"Rh 4d": {"electrons_per_atom": 9.0, "centre_eV": -1.74, "lower_mark_eV": -2.0, "upper_mark_eV": -1.5}, "Sn 5s": {"electrons_per_atom": 1.7, "centre_eV": -7.21, "lower_mark_eV": -7.5, "upper_mark_eV": -4.9}, "Sn 5p": {"electrons_per_atom": 4.5, "centre_eV": -1.77, "lower_mark_eV": -2.9, "upper_mark_eV": -0.7}}, "states_at_the_fermi_level_per_eV_per_atom": 0.47, "mean_states_per_eV_per_atom_in_ranges_from_the_fermi_level": {"−1.5 to 0 eV": 0.56, "−0.3 to 0 eV": 0.69, "0 to 0.3 eV": 0.27, "0 to 1.5 eV": 0.73}, "shares_at_the_fermi_level_percent": {"Ca 3d": 57, "Sn 5p": 9, "Rh 4d": 3, "the rest": 31}, "states_at_the_fermi_level_per_eV_per_atom_of_its_element": {"Ca 3d": 0.37, "Rh 4d": 0.18, "Sn 5s": 0.009, "Sn 5p": 0.23}}, "ground_state": {"method": "r²SCAN", "program": "our DFT code", "energy_above_hull_meV_per_atom": 53, "magnetic_order": "none"}, "notes_on_the_results": {"notes": ["Within 1.5 eV of the Fermi level the density of states, per eV and atom and averaged over about 0.1 eV, is highest (1.50) at the lower end of that range. Within 1.5 eV of the Fermi level it is lowest (0.029) at −0.95 eV."]}, "run_times": {"this_property": ["Our DFT code, r²SCAN single point with density of states, 2 runs (11 atoms, 294 k-points, 1,690-point k-mesh for the density of states): 75 to 83 s each on 16 vCPUs (AMD EPYC).", "Of these, the runs added for the analysis of the shells (methods run: r²SCAN) used 20 vCPU-minutes.", "Of these, the runs added for the analysis of the Fermi level (methods run: r²SCAN) used 22 vCPU-minutes.", "A calculation may also rest on runs that weren't added for it."]}}